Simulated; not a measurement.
{"defect": "a dangling bond on Si, backed by three Si", "passivant": "SH", "place": "1.4 Å into the Si from interface 1, Si(001) under nitrided SiO₂", "stack": "nitrided SiO₂ on Si(001)", "series": ["one dangling bond's passivants (at H133, a dangling bond on Si, backed by three Si) in a stack of nitrided SiO₂ on Si(001), by the passivant", "SH on the dangling bonds in a stack of nitrided SiO₂ on Si(001)"], "model": "The clean cell has 262 atoms and is 12.2 × 12.2 Å in the plane. It repeats 18 Å of Si and 12 Å of amorphous SiO₂, with no vacuum. In the plane the Si has r²SCAN's lattice constant (a = 5.444 Å). The film is one small, fully bonded network of about 2.3 g/cm³, which stands in for the glass. It has six N atoms near interface 1 and three near interface 2, but its band edges and permittivity are taken as the pure oxide's. The channel's atoms with one, two and three bonds to O or N number 4, 4 and 2 at interface 1, and 4, 6 and 1 at interface 2. The cell is one of 48 networks that were annealed by switching bonds under a model of springs, with five H atoms on chosen sorts of site. The learned potential PET-MAD relaxed the lowest, and r²SCAN chose among eight for a low energy, a clean gap, a small field in the channel and a usual density. The cell was aged until 47 anneals and pushes with PET-MAD proposed nothing that r²SCAN put 0.01 eV lower. r²SCAN then relaxed its atoms and its period. A real interface has many local structures, and this is only one.", "method": "Plane-wave PAW DFT in our DFT code, with waves that fade out about a cutoff of 510 eV and end at 561, the one k-point (¼, ¼, ¼) and 0.01 eV of Gaussian smearing. The meta-GGA r²SCAN and the screened hybrid HSE06 each relaxed all the atoms, at a fixed lattice. The learned potential PET-MAD, which knows no charge, relaxed 11 starts of the bare defect and 50 with the passivant, and proposed their forms. Rough neutral single points, and then the relaxed states' orbitals, suggested which charges could be stable with the Fermi level between about -1.6 and 2.7 eV on HSE06's scale below. No charge past ±4 was tried, nor past ±2 in a cell that differs from the clean one only by an O atom or an added H. r²SCAN relaxed the likeliest forms, and any that were built by rule, with the charge +1, 0 or −1 when bare and 0 with the passivant. In each charge that the passivated one held, it also relaxed any new form among the lowest two that another learned potential found from those forms and 32 or more distortions. For the passivated defect that search had two rounds, whose starts and forms are counted together, repeats included. The second had more and other distortions, and handed up to twice as many forms to r²SCAN. HSE06 relaxed the lowest of them, and further starts. Each charge's lowest state was then solved again with a free spin and a search for lower electronic states. A charge counts only if it stays at the defect, and its periodic images are removed by this study's own solution of Komsa and Pasquarello's model for layered dielectrics. The single points are only of the charges that HSE06 holds. So small a cell can't show a shallow level. A layer's band edges are calculated apart, in the same functional on a k-mesh, and lined up by the potential at its inner atoms. They are the bulk material's, and lack a thin layer's confinement, though a monolayer's are those of the lone sheet. A crystal's have r²SCAN's shift from spin–orbit coupling, which nothing else has, and a glass's lie in the tails of its bands. No energy has vibrations or temperature.", "known_errors": "Against 10 measured activation energies of H₂'s reaction with dangling bonds and of the H's loss, with zero-point terms, HSE06 was 0.35 eV off on average (16% of their size). That missed our marks, but beat predicting no change between like cases. The others' mean misses were: HISS 0.36 eV (17%), r²SCAN 0.39 eV (18%). At the Si and Ge of a channel, its barriers counted from H₂ in the gas were on average 0.33 eV too low (21%), and its energies to free an H atom 0.48 eV too high (18%). Some of the measured barriers count from H₂ dissolved in the oxide, which could move that first error by 0.1 eV (6%) either way. Those are all in Si, SiGe, SiC or SiO₂, and no other material's, passivant's or step's energy was checked. r²SCAN's anharmonic X–H stretches were on average 2.6% from 12 measured ones, some of them on free surfaces. That failed our check, as it did no better between like cases than predicting no change. Against 10 measured levels of dangling bonds at Si and SiC under SiO₂, HSE06 was 0.58 eV off on average (28% of the gap). That failed our check, as it did no better between like cases than predicting no change. On Si its +1/0 levels were on average 0.31 eV too low (28%), and its 0/−1 levels 0.13 eV too high (12%). On SiC those of a C adatom over a second-layer C, which may not be the measured centre, were 2.01 eV too high (62%). Against 46 measured levels of main-group defects in bulk crystals, placed in the middle of such stacks' channels, HSE06 gave a value for 43, and was 0.13 eV off on average (7% of the gap). That missed our marks, but beat predicting no change between like cases. Against 24 measured levels of transition metals placed likewise, HSE06 was 0.18 eV off on average (13% of the gap). That passed our check. Against 9 measured levels in insulators, which are less surely assigned, HSE06 gave a value for 7, and was 0.54 eV off on average (8% of the insulator's calculated gap), mostly too low. That missed our marks, but beat predicting no change between like cases. Against 36 measured valence offsets at insulators, HSE06 was 0.73 eV off on average (36% of their size), mostly too low. That missed our marks, but beat predicting no change between like cases. HSE06's isotropic hyperfine couplings were a median of 22% from 9 measured ones. That missed our marks, but beat predicting no change between like cases. A 4×4 k-mesh moved r²SCAN's formation energies of seven defects by up to 0.03 eV (about 1%) in a stack on Si that is 12 Å wide, and a Si vacancy's by 0.18 eV (about 5%) in one of 11 Å. The search for forms had one round unless the method says two, and it can miss a lower one, above all in a glass. After one round, a harder search put some charge over 0.1 eV lower in r²SCAN in 18 of 70 random defects, by 0.55 eV on average (19% of those formation energies) and up to 1.3. After two, a third round did so in 8 of 50 others, by 0.47 eV on average (23% of those formation energies) and up to 1.0. A state with fewer than two unpaired electrons had our DFT code's light search for lower electronic states, and its standard one lowered none of 180 such states. In 139 defects, VASP's r²SCAN levels on the same structures differed by 0.02 eV on average (0.8% of the first layer's HSE06 gap). In 73 cases drawn at random, a wider search from another seed found a passivated form over 0.1 eV lower in r²SCAN for 21, by up to 3.44 eV (74% of its binding energy). In 69 cases, VASP's r²SCAN binding energy on the same structures differed by 0.03 eV on average (0.5%).", "notes": ["The stack was built round an H atom at this site, so a larger passivant may have less room than one that was there as the insulator grew.", "In each charge the search preferred forms in which the passivant stays as a cap on that atom. One with other bonds can be lower.", "Bare: At a level outside the gap of Si, one of the two charges would in time give its carrier to those bands. It stays at the defect here, since this thin cell's gap is wider or its own atoms hold it.", "With the passivant: No other charge was run, as no form had an orbital at the defect that could take one in that range. This cell can't show a shallow level.", "With the passivant: The defect may have further levels in its own layer's wider gap, since a charge whose orbital lies in the bands of Si can't be kept on it here.", "With the passivant: In charge 0 it lies 0.2 Å into the amorphous SiO₂ from interface 1, Si(001) under nitrided SiO₂."], "conventions": "Edges, levels and orbitals count from each functional's own valence edge of Si, where that layer comes nearest to the bare defect. A built-in field makes that edge vary with depth, which moves any energy that changes the charge. A binding energy is what it takes to remove the passivant, and a reaction energy is negative where passivation gives energy off. A solid element has its r²SCAN structure, a dense k-mesh, and no spin unless it's Cr, Mn, Fe, Co or Ni. An energy at an edge or at mid-gap has the Fermi level there in Si, and each defect in its lowest held charge. Atoms keep their numbers in the clean stack, added ones follow those, and z runs across the layers. Each near atom is at its periodic image nearest the defect, so a bond may cross the cell's edge. An IAO charge is an atom's charge in our DFT code's intrinsic atomic orbitals.", "band_edges_eV": {"HSE06": {"Si": {"valence": 0.0, "conduction": 1.13}, "amorphous SiO₂": {"valence": -3.81, "conduction": 3.66}}, "HISS": {"Si": {"valence": 0.0, "conduction": 1.41}, "amorphous SiO₂": {"valence": -4.31, "conduction": 4.23}}, "TASK": {"Si": {"valence": 0.0, "conduction": 1.0}, "amorphous SiO₂": {"valence": -3.62, "conduction": 4.88}}, "r²SCAN": {"Si": {"valence": 0.0, "conduction": 0.76}, "amorphous SiO₂": {"valence": -3.22, "conduction": 3.14}}, "G₀W₀ from HSE06, in the bulk crystal, on HSE06's scale, with no like correction to the defect's levels": {"known_error": "G₀W₀'s edges aren't shown to be better than the hybrids'. It has no vertex terms or vibrations, its gap of Si is 1.41 eV, or 26% over the 1.12 measured at room temperature, and a start from r²SCAN made seven crystals' gaps 6 to 15% narrower.", "Si": {"valence": -0.55, "conduction": 0.86}}}, "binding_energy_eV": {"against a free SH radical": {"with both in charge 0": {"HSE06": 2.91, "HISS": 2.94, "r²SCAN": 2.99}, "at the valence edge": {"HSE06": 2.91, "HISS": 2.91, "r²SCAN": 2.99}, "at mid-gap": {"HSE06": 2.91, "HISS": 2.94, "r²SCAN": 2.99}, "at the conduction edge": {"HSE06": 2.6, "HISS": 2.7, "r²SCAN": 2.8}}}, "reaction_energy_at_mid-gap_eV": {"exchanging atoms with orthorhombic S₈ and H₂ molecules": {"HSE06": -1.56, "HISS": -1.71, "r²SCAN": -1.55}, "from H₂S, giving off 1/2 H₂": {"HSE06": -1.14, "HISS": -1.21, "r²SCAN": -1.27}}, "effect on the gap of Si": {"bare, it has a deep level in the gap; with the passivant, it is neutral across the gap": ["HSE06", "HISS", "r²SCAN"]}, "lowest_held_charges_as_the_Fermi_level_rises_through_that_gap": {"bare": {"HSE06": ["0", "−1"], "HISS": ["+1", "0", "−1"], "TASK": ["0", "−1"], "r²SCAN": ["0", "−1"]}, "passivated": {"HSE06": ["0"], "HISS": ["0"], "r²SCAN": ["0"]}}, "charge_transition_levels_eV": {"bare": {"+1/0": {"HSE06": -0.08, "HISS": 0.03, "TASK": -0.47, "r²SCAN": -0.33}, "0/−1": {"HSE06": 0.82, "HISS": 1.16, "TASK": 0.53, "r²SCAN": 0.56}}, "passivated": "No deep level was found."}, "agreement_of_the_functionals": {"spread_of_the_binding_energy_at_mid-gap": "0.08 eV, or 3% of HSE06's binding energy", "all_give_the_reaction_with_the_elements_one_sign": true, "all_give_one_effect_on_the_gap": true}, "bare_at_mid-gap_in_HSE06": [{"charge": "0", "net_spin_moment_mu_B": 1, "atoms": [{"atom": "Si124", "bonds_angstrom": {"Si118": 2.326, "Si113": 2.342, "Si127": 2.378}, "bond_angles_degrees": [102.5, 109.3, 110.7], "iao_charge": -0.03, "iao_charge_in_the_clean_stack": 0.07}], "largest_move_of_a_host_atom_angstrom": {"within 5 Å": 0.06, "beyond": 0.01}, "hirshfeld_spins": {"Si124": 0.58}, "hyperfine_couplings_MHz": [{"atom": "Si124", "isotope": "Si-29", "isotropic": -311.6, "principal_values": [-449.4, -243.3, -242.0]}, {"atom": "Si108", "isotope": "Si-29", "isotropic": -39.0, "principal_values": [-47.6, -35.1, -34.2]}, {"atom": "Si103", "isotope": "Si-29", "isotropic": -30.9, "principal_values": [-37.3, -28.4, -27.0]}, {"atom": "Si127", "isotope": "Si-29", "isotropic": -10.2, "principal_values": [-18.8, -6.7, -5.0]}], "localised_orbitals": [{"eV": -0.37, "spin": "up", "filling": 1.0, "share_on_the_near_atoms": 0.47, "largest_shares": {"Si124": 0.22, "Si103": 0.04, "Si113": 0.04, "Si118": 0.04}}, {"eV": 1.16, "spin": "down", "filling": 0.0, "share_on_the_near_atoms": 0.72, "largest_shares": {"Si124": 0.4}}], "included_correction_for_periodic_images_eV": 0.0}], "passivated_in_HSE06": [{"charge": "0", "net_spin_moment_mu_B": 0, "atoms": [{"atom": "S263", "bonds_angstrom": {"H264": 1.338, "Si124": 2.132}, "bond_angles_degrees": [98.6], "iao_charge": -0.25}, {"atom": "H264", "bonds_angstrom": {"S263": 1.338}, "iao_charge": 0.13}, {"atom": "Si124", "bonds_angstrom": {"S263": 2.132, "Si113": 2.348, "Si118": 2.365, "Si127": 2.385}, "bond_angles_degrees": [99.4, 100.4, 109.0, 109.8, 109.8, 128.0], "iao_charge": 0.19, "iao_charge_in_the_clean_stack": 0.07}], "new_bonds_angstrom": {"Si124–S263": 2.13, "S263–H264": 1.34}, "largest_move_of_a_host_atom_angstrom": {"within 5 Å": 0.1, "beyond": 0.05}, "included_correction_for_periodic_images_eV": 0.0, "near_atoms_angstrom": {"S263": [-0.62, 0.28, 0.38], "H264": [0.41, -0.08, 1.15], "Si124": [0.21, -0.2, -1.52], "O228": [2.73, -0.29, 1.16], "O218": [1.52, 1.93, 1.78], "Si127": [1.15, -2.39, -1.47], "N138": [1.72, -2.76, 0.21], "Si113": [-1.75, -0.21, -2.81], "Si118": [1.9, 0.96, -2.71], "Si174": [2.97, 1.31, 1.39], "O212": [-3.22, -1.48, -0.19], "Si157": [3.01, -1.9, 0.95], "Si123": [-3.64, -0.51, -1.43], "O234": [-1.23, 3.78, 0.09], "Si129": [3.9, 0.99, -1.46], "Si180": [1.1, 3.35, 2.43], "O252": [-4.1, 0.97, -0.88], "Si116": [-0.52, -3.71, -2.59], "Si103": [-1.22, -2.06, -4.12], "Si117": [3.06, -2.46, -2.84], "Si108": [2.45, -0.73, -4.24]}}], "hydrogen's_vibrations_in_r²SCAN": {"charge": "0", "stretches_with_only_that_bond's_atoms_moving_per_cm": [{"bond": "S263–H264", "length_angstrom": 1.34, "with_H": {"harmonic": 2702, "anharmonic_fundamental": 2607}, "with_D": {"harmonic": 1940, "anharmonic_fundamental": 1891}}]}, "higher_forms_with_the_passivant": {"charge 0": {"r²SCAN": [{"eV_higher": 0.03, "net_spin_moment_mu_B": 0, "new_bonds_angstrom": {"Si124–S263": 2.14, "S263–H264": 1.35}}]}}, "run_times": ["r²SCAN relaxation in our DFT code, 10 runs (261 to 262 atoms): 54 to 230 s each on 16 vCPUs (AMD EPYC).", "search of the defect's forms with the learned potential PET-MAD, 3 runs (261 to 263 atoms): 178 to 534 s each on 16 vCPUs (AMD EPYC).", "r²SCAN single point with a search for lower states in our DFT code, 4 runs (261 to 262 atoms): 115 to 576 s each on 16 vCPUs (AMD EPYC).", "r²SCAN rough single points on the proposed forms in our DFT code, 3 runs (261 to 263 atoms): 58 to 125 s each on 16 vCPUs (AMD EPYC, Intel Xeon 6975P-C).", "HSE06 relaxation in our DFT code, 4 runs (261 to 262 atoms): 18 to 24 s each on one H200.", "HSE06 single point with a search for lower states in our DFT code, 4 runs (261 to 262 atoms): 33 to 38 s each on one H200.", "HISS single point with a search for lower states in our DFT code, 4 runs (261 to 262 atoms): 50 to 76 s each on one H200.", "TASK single point with a search for lower states in our DFT code, 4 runs (261 to 262 atoms): 108 to 199 s each on 16 vCPUs (AMD EPYC).", "r²SCAN relaxation in our DFT code, 8 runs (263 atoms): 12 to 19 s each on one H100.", "relaxations with a learned potential, and not DFT, 2 runs (263 atoms): 3 to 14 s each on one shared H100.", "r²SCAN single point with a search for lower states in our DFT code (263 atoms): 13 s on one H100.", "HSE06 relaxation in our DFT code (263 atoms): 22 s on one H100.", "HSE06 single point with a search for lower states in our DFT code (263 atoms): 38 s on one H100.", "HISS single point with a search for lower states in our DFT code (263 atoms): 63 s on one H100.", "r²SCAN displacements of hydrogen in our DFT code (263 atoms): 319 s on 16 vCPUs (Intel Xeon 6975P-C)."]}